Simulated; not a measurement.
{"formula": "PdCu3", "space_group": "Pm-3m", "property": "relaxed structure and ground state", "method": {"name": "r²SCAN-L", "program": "VASP 6.6.1", "in_general": "The crystal is relaxed with density functional theory in VASP, a plane-wave PAW code, using r²SCAN-L, a meta-GGA functional that takes the density's Laplacian in place of the orbitals' kinetic energy, with spin. DFT starts from a learned potential's guess (PET-MAD or PET-OMat) where that lies near the starting structure, and from the starting structure too where the guess goes far. A few collinear magnetic orders are tried wherever a moment survives, and the relaxation keeps the starting symmetry unless such an order lowers it. All this is at 0 K, for perfectly ordered crystals, without zero-point energy, spin–orbit coupling, a Hubbard U or long-range dispersion forces. VASP gives the energies, forces and stresses, and our own optimiser moves the atoms and the cell, with the stress corrected for the finite cutoff. With moments it converges badly in VASP at these settings. In our tests on 16 small magnets a tenth of its runs failed, and only four crystals had a result after four or more hours on 16 CPUs. Four elements that it doesn't take here converged in it to energies that seem too low by over 0.1 eV per atom, and a compound could do the same.", "caveats": ["In our tests this functional took one or more elements, which it isn't run on, to energies that seem too low by over 0.1 eV per atom. A compound could do the same."]}, "values": {"volume_Å3_per_atom": 12.65, "density_g_per_cm3": 9.75, "formation_energy_eV_per_atom": -0.095, "band_gap_eV": 0.0, "magnetic_order": "none"}, "structure": {"cell": {"a": 3.698}, "sites": [["Pd", "1a", 0, 0, 0], ["Cu", "3c", 0, 0.5, 0.5]], "relaxed_in": "r²SCAN-L", "starting_structure": "a measured one from the Crystallography Open Database", "before_relaxation": {"space_group": "Pm-3m", "cell": {"a": 3.69}, "sites": [["Pd", "1a", 0, 0, 0], ["Cu", "3c", 0, 0.5, 0.5]]}}, "measured": ["Measured at an unlisted temperature: a = 3.690 Å (Wyckoff, The Structure of Crystals, second edition, 1931; COD 5910109). Cells that old were often given in kX units, and so may be 0.2% too short. The relaxed volume is 0.7% larger."], "notes_on_the_results": {"notes": ["Relaxed PdCu₃: space group Pm-3m, 4 atoms in the primitive cell, 12.65 Å³ per atom, 9.75 g/cm³", "Neighbours: Pd has 12 Cu at 2.62 Å [cuboctahedron]. Cu has 4 Pd at 2.62 Å and 8 Cu at 2.62 Å [cuboctahedron]. The shortest Pd–Pd distance is 3.70 Å.", "Formation energy: −0.095 eV per atom, from fcc Pd (space group Fm-3m, ferromagnetic in r²SCAN-L, unlike the real metal) and fcc Cu (space group Fm-3m).", "Magnetism: no moments. No lower state came from starting with parallel spins.", "Band gap (r²SCAN-L): none, so it is a metal. The density of states at the Fermi level, averaged over about 0.1 eV, is 0.40 per eV per atom."]}, "run_times": {"this_calculation": ["VASP, r²SCAN-L single point, 3 runs (4 atoms, light settings): from 45 s (500 k-points) to 79 s (500 k-points, spin-polarised) on 4 vCPUs (AMD EPYC), summing to 2.9 min.", "The learned potential PET-OMat, finite-difference Hessian to precondition DFT's relaxation, 2 runs (4 atoms): 6 to 9 s each on 4 vCPUs (AMD EPYC).", "VASP, r²SCAN-L relaxation (4 atoms, 500 k-points, 3 steps): 96 s on 4 vCPUs (Intel Xeon).", "VASP, r²SCAN-L relaxation (4 atoms, 2,000 k-points, 3 steps): 1.9 min on 16 vCPUs (Intel Xeon).", "VASP, r²SCAN-L single point with band energies (4 atoms, 864 k-points, bands at 85 k-points): 83 s on 4 vCPUs (AMD EPYC).", "Together these used 54 vCPU-minutes."]}}